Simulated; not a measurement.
{"material": "Fm-3m VN(100) on C2 Ni₅Ge₃(100)", "family": "joints between two conductors", "design": {"substrate": "Ni5Ge3", "film": "VN", "fit": 1}, "method": "One abrupt interface between two stoichiometric slabs in vacuum, at 0 K, with the film strained to the substrate. Indices are on the axes of each space group's standard setting. Each crystal was relaxed beforehand in r²SCAN+rVV10 in VASP. The learned potential PET-MAD ranked its faces and endings, and with D3 chose the arrangement, and but for magnetic metals and some other magnets set the film's thinning and inner displacements and each slab's far face, which DFT holds as they are. r²SCAN+rVV10 in our DFT code (PAW, 480 eV, dipole correction) relaxed up to 6 Å on each side of the interface, and the same atoms of each slab alone, for up to three pairs of endings. The values are those of the pair with the highest work of separation less the cost of its two cuts, which is the potential's less what the bare slabs gain in DFT.", "check_against_measurements": {"summary": "The works were compared with published values for 30 pairs. The 6 pairs of solid elements, whose values rest on estimated surface energies, were 0.27 J/m² off (root mean square), but the 24 of a metal on a carbide, nitride or boride, mostly measured as liquid drops and then raised by 28% (the median by which the solid metals' calculated surface energies exceed their liquids' measured surface tensions), were 1.3 J/m² too high on average, and their differences hardly beat predicting none (1.15 against 1.26 J/m²). The work functions of 41 faces, nearly all of elements, were 0.31 eV off, and 0.11 eV too low on average. Works between other compounds, and the distance, are unchecked. About a fifth of the library was added after this comparison: most of its magnets, ordered alloys and semimetals, every crystal of over 24 atoms, and those with Pr, Nd or a noble gas.", "properties": {"work of separation": {"bar": "missed, with an error in a change of 1.18 J/m², against a bar of 0.45 and 1.44 for predicting no change", "least_change_taken_as_resolved": "1.45 J/m²"}, "contact potential": {"bar": "missed, with an error in a change of 0.41 eV, against a bar of 0.30 and 0.82 for predicting no change", "least_change_taken_as_resolved": "0.45 eV"}}}, "warnings": ["VN is taken to have no magnetic order, and so has no spin here, whether or not r²SCAN would give it a moment.", "Nothing tests how far the two crystals would react in time, or whether this interface could be grown. Other faces, endings or oxygen contents can give very different values."], "substrate": {"formula": "Ni5Ge3", "space_group": "C2", "lattice_lengths_A": [10.693, 6.659, 6.286], "face": "(100)", "cells_in_the_ending": 1, "outer_planes_before_relaxing": "Ni₂, Ni₂Ge₂ at 0.8 Å, Ni₂ at 1.6 Å, Ni₂Ge₂ at 2.4 Å", "on_the_relaxed_bare_face": "each element's outermost atom lies at a depth of 0.0 Å for Ni and 0.3 Å for Ge", "bare_work_function_eV": 4.83}, "film": {"formula": "VN", "space_group": "Fm-3m", "lattice_lengths_A": [4.099, 4.099, 4.099], "face": "(100)", "cells_in_the_ending": 1, "outer_planes_before_relaxing": "VN, VN at 2.0 Å", "on_the_relaxed_bare_face": "each element's outermost atom lies at a depth of 0.0 Å for N and 0.3 Å for V", "note": "The lattice lengths are the unstrained crystal's, and the bare levels the strained film's.", "bare_work_function_eV": 3.7}, "fit": "5 cells of VN(100) on 1 of Ni₅Ge₃(100), with [031] along [001], in 41.9 Å² and 108 atoms; the film is strained by +2.7% and −3.0% in the plane and +0.4% along its normal", "values": {"work_of_separation_J_per_m2": 2.33, "shortest_distance_across_A": 1.85, "contact_potential_eV": -1.14}, "standard_errors": {}, "definitions": {"work_of_separation_J_per_m2": "The energy to part the interface into two relaxed slabs, with the film still strained.", "shortest_distance_across_A": "The shortest distance between an atom of the substrate and one of the film.", "contact_potential_eV": "The film's work function less the substrate's, on the bare faces that join."}, "search": ["the learned potential PET-MAD, with D3's dispersion, relaxed 48 placings of 3 pairs of endings, and has a work of separation of 2.62 J/m² for this one", "Ni₅Ge₃ ends, before relaxing and in one cell of its face, in Ni₂, Ni₂Ge₂ at 0.8 Å, Ni₂ at 1.6 Å, Ni₂Ge₂ at 2.4 Å", "VN ends, before relaxing and in one cell of its face, in VN, VN at 2.0 Å"], "other_endings": ["in the same DFT with Ni₅Ge₃ ending in Ge, Ni₂ at 0.7 Å, Ni₂Ge₂ at 1.5 Å, Ni₂ at 2.3 Å (the cut goes through a plane of Ge₂, and leaves it partly filled, with Ge), which ranks 0.68 J/m² behind: contact potential −1.16 eV and work of separation 1.58 J/m², with a bare work function of 4.86 eV for Ni₅Ge₃ and N–Ge nearest across (its joined cell's furthest atom, of V, moved 0.52 Å)", "in the same DFT with Ni₅Ge₃ ending in Ge₂, Ni₂ at 0.7 Å, Ni₂Ge₂ at 1.5 Å, Ni₂ at 2.3 Å, which ranks 0.86 J/m² behind: contact potential −1.21 eV and work of separation 1.43 J/m², with a bare work function of 4.91 eV for Ni₅Ge₃ and N–Ni nearest across (its joined cell's furthest atom, of Ge, moved 0.61 Å)"], "bonding": "shortest distance across 1.85 Å (N–Ni, the film's atom first); contacts within 1.17 times their covalent radii and 0.7 Å of both atoms' shortest: N–Ni 9.6 per nm² at 1.85–1.97 Å, V–Ni 2.4 per nm² at 2.41 Å, V–Ge 4.8 per nm² at 2.70–2.84 Å", "structure": {"cell_A": [[6.286, 0.0, 0.0], [0.0, 6.658, 0.0], [0.0, 0.0, 38.4]], "symbols": "Ge Ge Ni Ni Ge Ge Ni Ni Ni Ni Ni Ni Ge Ge Ni Ni Ge Ge Ni Ni Ge Ge Ni Ni Ni Ni Ni Ni Ge Ge Ni Ni Ge Ge Ni Ni Ge Ge Ni Ni Ni Ni Ni Ni Ge Ge Ni Ni V N V N V N V N V N V N V N V N V N V N V N V N V N V N V N V N V N V N V N V N V N V N V N V N V N V N V N V N V N V N", "substrate_atoms": 48, "positions_from_the_learned_potential_A": [[4.28, 2.2, 6.78], [1.15, 0.96, 6.78], [2.17, 3.14, 7.38], [5.32, 0.03, 7.38], [3.4, 5.17, 7.72], [0.26, 4.66, 7.75], [3.06, 0.77, 8.16], [6.2, 2.39, 8.15], [3.98, 3.11, 9.09], [0.83, 0.06, 9.1], [5.05, 5.37, 9.54], [1.95, 4.48, 9.54], [4.99, 1.08, 9.75], [1.84, 2.1, 9.75], [6.04, 3.2, 10.51], [2.88, 0.0, 10.53], [0.79, 5.6, 11.22], [3.93, 4.22, 11.22], [4.98, 6.64, 11.86], [1.83, 3.22, 11.87], [6.02, 2.03, 12.57], [2.88, 1.15, 12.59], [5.9, 4.35, 12.78], [2.79, 5.49, 12.78], [0.6, 6.58, 13.47], [3.72, 3.25, 13.5], [1.53, 2.16, 14.19], [4.71, 1.02, 14.19], [1.45, 4.47, 14.39], [4.6, 5.37, 14.39], [2.56, 6.46, 15.05], [5.66, 3.4, 15.09], [3.53, 2.47, 15.7], [0.43, 0.71, 15.71], [1.42, 3.42, 16.53], [4.62, 6.31, 16.54], [2.53, 5.35, 17.4], [5.59, 4.38, 17.55], [2.49, 1.01, 17.11], [5.5, 2.08, 17.09], [3.34, 3.15, 18.08], [0.39, 6.46, 17.95], [4.03, 5.23, 19.35], [1.29, 4.38, 19.22], [4.46, 0.82, 18.64], [1.07, 2.14, 18.56], [5.32, 2.89, 19.49], [2.33, 0.52, 19.52], [5.19, 2.36, 31.37], [0.8, 1.7, 31.62], [5.82, 4.37, 29.57], [5.19, 2.37, 29.45], [5.19, 2.37, 27.42], [5.82, 4.37, 27.42], [5.81, 4.6, 25.47], [5.21, 2.59, 25.36], [5.13, 2.46, 23.25], [5.83, 4.51, 23.36], [5.88, 4.75, 21.41], [5.19, 2.63, 21.33], [0.16, 6.36, 31.37], [2.05, 5.69, 31.62], [0.79, 1.71, 29.57], [0.17, 6.37, 29.45], [0.16, 6.36, 27.42], [0.79, 1.7, 27.42], [0.8, 1.99, 25.49], [0.17, 6.59, 25.39], [0.1, 6.48, 23.3], [0.78, 1.9, 23.34], [0.87, 2.08, 21.34], [0.19, 6.65, 21.32], [2.68, 1.03, 31.37], [4.57, 0.37, 31.62], [3.31, 3.04, 29.57], [2.68, 1.04, 29.45], [2.68, 1.04, 27.42], [3.31, 3.03, 27.42], [3.36, 3.37, 25.5], [2.68, 1.31, 25.35], [2.71, 1.38, 23.23], [3.34, 3.31, 23.37], [3.26, 3.26, 21.39], [2.69, 1.26, 21.25], [3.93, 5.02, 31.37], [5.83, 4.36, 31.62], [4.56, 0.37, 29.57], [3.94, 5.03, 29.45], [3.93, 5.03, 27.42], [4.56, 0.37, 27.42], [4.53, 0.65, 25.49], [3.95, 5.29, 25.35], [4.02, 5.34, 23.26], [4.55, 0.59, 23.36], [4.58, 0.51, 21.32], [3.94, 5.23, 21.25], [1.42, 3.69, 31.37], [3.31, 3.03, 31.62], [2.05, 5.7, 29.57], [1.42, 3.7, 29.45], [1.42, 3.7, 27.42], [2.05, 5.7, 27.42], [2.09, 6.03, 25.49], [1.44, 3.94, 25.35], [1.44, 3.87, 23.26], [2.06, 5.94, 23.39], [1.98, 5.8, 21.46], [1.42, 3.97, 21.12]], "relaxed_positions_A": [[4.28, 2.2, 6.78], [1.15, 0.96, 6.78], [2.17, 3.14, 7.38], [5.32, 0.03, 7.38], [3.4, 5.17, 7.72], [0.26, 4.66, 7.75], [3.06, 0.77, 8.16], [6.2, 2.39, 8.15], [3.98, 3.11, 9.09], [0.83, 0.06, 9.1], [5.05, 5.37, 9.54], [1.95, 4.48, 9.54], [4.99, 1.08, 9.75], [1.84, 2.1, 9.75], [6.04, 3.2, 10.51], [2.88, 0.0, 10.53], [0.79, 5.6, 11.22], [3.93, 4.22, 11.22], [4.98, 6.64, 11.86], [1.83, 3.22, 11.87], [6.02, 2.03, 12.57], [2.88, 1.15, 12.59], [5.9, 4.35, 12.78], [2.79, 5.49, 12.78], [0.6, 6.58, 13.47], [3.72, 3.25, 13.5], [1.53, 2.16, 14.19], [4.71, 1.02, 14.19], [1.43, 4.47, 14.39], [4.59, 5.37, 14.38], [2.53, 6.45, 15.08], [5.64, 3.4, 15.11], [3.53, 2.44, 15.72], [0.42, 0.77, 15.72], [1.4, 3.38, 16.51], [4.62, 6.37, 16.49], [2.53, 5.33, 17.41], [5.55, 4.42, 17.63], [2.48, 1.0, 17.15], [5.47, 2.11, 17.15], [3.3, 3.14, 18.12], [0.36, 6.5, 17.93], [3.92, 5.15, 19.46], [1.28, 4.46, 19.27], [4.45, 0.76, 18.7], [1.07, 2.18, 18.62], [5.28, 2.87, 19.53], [2.28, 0.45, 19.52], [5.05, 2.39, 31.44], [0.66, 1.73, 31.68], [5.68, 4.4, 29.63], [5.05, 2.4, 29.52], [5.05, 2.4, 27.48], [5.68, 4.39, 27.48], [5.72, 4.58, 25.47], [5.1, 2.6, 25.43], [4.99, 2.41, 23.33], [5.74, 4.42, 23.41], [5.81, 4.67, 21.48], [5.1, 2.6, 21.36], [0.02, 6.38, 31.44], [1.91, 5.72, 31.68], [0.65, 1.73, 29.63], [0.02, 6.39, 29.52], [0.02, 6.39, 27.48], [0.65, 1.73, 27.48], [0.71, 1.91, 25.5], [0.04, 6.56, 25.44], [-0.02, 6.4, 23.37], [0.65, 1.83, 23.4], [0.77, 2.06, 21.44], [0.05, 6.63, 21.35], [2.54, 1.06, 31.44], [4.43, 0.4, 31.68], [3.17, 3.06, 29.63], [2.54, 1.07, 29.52], [2.54, 1.06, 27.48], [3.16, 3.06, 27.48], [3.25, 3.39, 25.57], [2.59, 1.27, 25.42], [2.59, 1.33, 23.31], [3.23, 3.28, 23.44], [3.16, 3.14, 21.48], [2.58, 1.19, 21.26], [3.79, 5.05, 31.44], [5.68, 4.39, 31.68], [4.42, 0.4, 29.63], [3.8, 5.06, 29.52], [3.79, 5.06, 27.48], [4.42, 0.4, 27.48], [4.47, 0.71, 25.56], [3.84, 5.3, 25.44], [3.98, 5.3, 23.39], [4.43, 0.55, 23.42], [4.5, 0.44, 21.38], [3.84, 5.2, 21.35], [1.28, 3.72, 31.44], [3.17, 3.06, 31.68], [1.91, 5.73, 29.63], [1.28, 3.73, 29.52], [1.28, 3.73, 27.48], [1.91, 5.72, 27.48], [1.94, 6.01, 25.51], [1.34, 3.89, 25.42], [1.34, 3.78, 23.34], [1.95, 5.87, 23.43], [1.79, 5.84, 21.51], [1.36, 3.95, 21.17]], "largest_force_eV_per_A": 0.049}, "run_times": ["structure search with the learned potential PET-MAD and D3 (108 atoms): 614 s on 16 vCPUs (AMD EPYC).", "r²SCAN+rVV10 relaxation of a slab in our DFT code, 7 runs (48 to 108 atoms): 113 to 1,434 s each on 16 vCPUs (AMD EPYC).", "r²SCAN+rVV10 single point of a slab in our DFT code, 7 runs (48 to 108 atoms): 49 to 357 s each on 16 vCPUs (AMD EPYC, Intel Xeon)."]}